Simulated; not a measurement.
{"formula": "Pd3Ga2", "space_group": "I4/mmm", "property": "electric field gradients and quadrupole couplings", "method": {"name": "r²SCAN", "program": "our DFT code", "known_error": "In our tests on 74 crystals, 83 quadrupole couplings of various elements lay typically 10% from the measured ones, and within 25% four times in five, though small ones can be far off."}, "notes": ["The gradients are for atoms at rest. Vzz is the tensor's principal value of largest size. A coupling is the size of eQVzz/h, for the isotope's tabulated quadrupole moment Q (Stone, IAEA, INDC(NDS)-0833, 2021). A site's number counts its element's sites in the structure's order."], "caution": "Some of these results are doubtful; see the notes after them.", "values": {"sites": {"Pd1": {"Vzz_1e21_V_per_m2": -4.05, "asymmetry": 0.0, "isotope": "105Pd", "quadrupole_coupling_size_MHz": 64.6, "highest_NQR_line_MHz": 19.4}, "Pd2": {"Vzz_1e21_V_per_m2": -1.93, "asymmetry": 0.0, "isotope": "105Pd", "quadrupole_coupling_size_MHz": 30.8, "highest_NQR_line_MHz": 9.25}, "Ga": {"Vzz_1e21_V_per_m2": 0.92, "asymmetry": 0.0, "Vzz_axis": "along c", "isotope": "69Ga", "quadrupole_coupling_size_MHz": 3.79, "highest_NQR_line_MHz": 1.89}}}, "structure": {"cell": {"a": 3.084, "c": 15.299}, "sites": [["Pd", "2a", 0, 0, 0], ["Pd", "4e", 0, 0, 0.1889], ["Ga", "4e", 0, 0, 0.3964]], "relaxed_in": "r²SCAN", "starting_structure": "a calculated one from the Alexandria database"}, "ground_state": {"method": "r²SCAN", "program": "our DFT code", "energy_above_hull_meV_per_atom": 65, "magnetic_order": "none"}, "notes_on_the_results": {"notes": ["At Ga, a coarser mesh of k-points changes the gradient by 9%.", "By Löwdin's projections, Ga's p orbital along the axis of Vzz holds 0.76 electrons, and the two across it 0.73 each on average. These counts move charge from anions to cations, so they compare only between sites with like neighbours, and to about 0.03 electron. In our tests an imbalance of under 0.2 electron followed the gradient poorly.", "The gradient at Pd1 and Pd2 is what is left of large parts that cancel. In our repeats of gradients over 0.3 × 10²¹ V/m² that passed our other checks, our DFT code's and VASP's sizes differed by over a quarter at 3 of 36 sites of Pd and 12 of 55 of Pt.", "At Pd1 and Pd2, a coarser mesh of k-points may change the gradient by up to a quarter, or by 0.04 × 10²¹ V/m² where it is small."]}, "run_times": {"this_property": ["Our DFT code, r²SCAN single point with electric field gradients (5 atoms, 6,561 k-points): 11 s on 16 vCPUs (AMD EPYC).", "Our DFT code, r²SCAN single point with electric field gradients (5 atoms, 2,700 k-points): 18 s on 4 vCPUs (AMD EPYC).", "Our DFT code, r²SCAN single point (5 atoms, 1,152 k-points): 12 s on 4 vCPUs (AMD EPYC).", "Together these used 4.9 vCPU-minutes."]}}